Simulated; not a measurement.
{"formula": "HfTi2Pd4Sb4", "space_group": "I-42m", "property": "piezoelectric response", "method": {"name": "r²SCAN, from the Berry phases and stresses of strained cells, the Born charges and the vibrations at Γ, at 0 K", "program": "dft", "known_error": "In our tests of r²SCAN on three crystals like wurtzite, d₃₃ was 2 to 20% from the measured one, and a soft crystal's coefficients, or those whose electrons' and atoms' parts largely cancel, can be much further off."}, "notes": ["The coefficients are the independent ones of one domain, in Voigt's notation, with x along a and y in the plane of a and b. e is for a held strain, and d for a free crystal. Both change sign in the inverted crystal.", "The values leave out spin–orbit coupling."], "caution": "Some of these results are doubtful; see the notes after them.", "structure": {"cell": {"a": 6.233, "c": 12.271}, "sites": [["Hf", "2a", 0, 0, 0], ["Ti", "4d", 0, 0.5, 0.25], ["Pd", "8i", 0.2405, 0.2405, 0.1317], ["Sb", "4c", 0, 0.5, 0], ["Sb", "4e", 0, 0, 0.2608]], "relaxed_in": "r²SCAN", "starting_structure": "a calculated one from the Open Quantum Materials Database"}, "values": {"largest_longitudinal_e_C_per_m2": 0.09, "largest_longitudinal_d_pC_per_N": 0.9, "largest_shear_d_pC_per_N": 1.8, "size_of_hydrostatic_d_pC_per_N": 0.0, "largest_longitudinal_g_mV_m_per_N": 4.3, "largest_thickness_coupling_k2_percent": 0.0, "largest_shear_thickness_coupling_k2_percent": 0.1, "largest_clamped_film_e31f_C_per_m2": 0.1, "largest_harvesting_figure_GPa": 0.05, "e_C_per_m2": {"e14": -0.09, "e36": -0.05}, "d_pC_per_N": {"d14": -1.8, "d36": -0.9}, "elastic_constants_GPa": {"C11": 157, "C12": 97.9, "C13": 95.9, "C33": 152, "C44": 50.2, "C66": 57.0}}, "ground_state": {"method": "r²SCAN", "program": "dft", "energy_above_hull_meV_per_atom": 5, "magnetic_order": "none"}, "notes_on_the_results": {"notes": ["The longitudinal e is largest in size along (x, y, z) = (0.58, 0.58, 0.58), at −0.09 C/m². Of that, −0.03 comes from the electrons with the atoms held, and −0.06 from the atoms' shifts, to which the vibration at 212 cm⁻¹ (59% Pd and 26% Sb, by kinetic energy) gives −0.14.", "A plate's most nearly longitudinal thickness vibration has a coupling k² of under 0.1%, however the plate is cut. A shear thickness vibration's k² is up to 0.1%, with the normal along the lattice's [110]. Its motion is along (x, y, z) = (0.00, 0.00, 1.00), with an e of 0.09 C/m² in size and a stiffness at zero field of 50.2 GPa. The static permittivity along that normal is 23.1.", "In a film that its substrate holds in the plane, the transverse coefficient e₃₁,f, which is the charge on its faces for a stretch in the plane, is up to 0.10 C/m² in size, with the film's normal along (x, y, z) = (0.57, 0.57, 0.58). With that normal, e₃₁,f is +0.10 C/m² for a stretch along (x, y, z) = (−0.41, −0.41, 0.81), against +0.07 for one across that. Of the +0.10, +0.04 comes from the electrons with the atoms held, and +0.06 from the atoms' shifts, to which the vibration at 212 cm⁻¹ (59% Pd and 26% Sb, by kinetic energy) gives +0.19. The harvesting figure e₃₁,f²/ε is under 0.1 GPa.", "In size, the largest longitudinal d is 0.9 pC/N, along (x, y, z) = (0.58, 0.58, 0.58). The largest voltage coefficient g of a plate with electrodes on its faces, which is d over the free crystal's permittivity, both along its normal, is 4.3 mV m/N, along (x, y, z) = (0.58, 0.58, 0.58). The largest shear coefficient of any cut is 1.8 pC/N in size, with the field along a, and the shear in the plane normal to the field. The crystal isn't polar, so an equal pressure on all sides gives no polarisation.", "No total e here reaches 0.1 C/m², and two programs' values can differ by 0.02 C/m², so e and the figures that follow from it are rough.", "The remaining notes are on the crystal's structure and ground state.", "Without spin–orbit coupling, a narrow gap in r²SCAN of a compound of Sb, Te, Hg or Tl can be too wide as well as too narrow."]}, "run_times": {"this_property": ["r²SCAN DFPT Γ-point phonons, permittivity and Born charges with their ground state (11 atoms, 5×5×5 k-mesh, further k-points of its own for the field's response): 54 s on 16 vCPUs (AMD EPYC).", "r²SCAN single point with Berry-phase polarisation, 5 runs (11 atoms, 6×6×6 k-mesh): 33 to 65 s each on 4 vCPUs (AMD EPYC), summing to 4.1 min.", "Together these used 31 vCPU-minutes."]}}